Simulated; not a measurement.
{"material": "amorphous SiO₂/largely crystalline HfO₂ with an oxide layer of 75% V and 25% Ti", "family": "dipole layers between amorphous silica and largely crystalline hafnia", "design": {"dopant": "V", "codopant": "Ti", "share": 25}, "added_cations_1e14_per_cm2": {"Ti": 1.81, "V": 5.44}, "method": "Learned potentials made this structure. NEP89 quenched the two films, and PET-MAD relaxed them, and then, with every mass set to 25 u, melted the middle of the stack at 5000 K, held it at 3200 K for 4.5 ps, cooled it to 1400 K in 9 ps and then to 100 K, and relaxed it. r²SCAN at 500 eV (PAW, Γ point, dipole correction) then relaxed it for up to 12 steps, towards 0.12 eV/Å. Atoms tagged 0 stayed where the potentials put them, and those tagged 2 moved as one body. The undoped stacks' and crystalline oxides' values were calculated beforehand in the DFT code, with the same PAW files. A threshold shift is the vacuum step of a blank, which is the same stack with a layer of HfO₂, less this stack's.", "check_against_measurements": "This method missed its check: for six elements, differences between mean shifts were 0.32 V off, where 0.25 was allowed and predicting no change gives 0.44. That supports a large change's direction, and not its size. The other quantities are unchecked. Measured with Ti alone, in other stacks: about +0.25 V for 1 nm of its oxide (Maeng et al., Applied Physics Letters 96, 082905, 2010). No measured shift was compared for V.", "limits": "There is no silicon channel, gate metal or fixed charge, and the layer was put at the interface by hand. The potentials have no explicit long-range electrostatics. PET-MAD's energies favour large dipoles more than r²SCAN's do, so it probably exaggerates differences between layers. The slab's free faces can set its gap. The melt's height is fixed by an assumed volume for each oxide, which the added thickness mostly repeats.", "note": "This is one small glass. Its step scatters from glass to glass by 0.6 to 1.2 V, depending on the layer, so only the mean of many is a prediction. A state's shares are as the DFT code divides it among the atoms, and another division would give other shares.", "zero_of_the_shifts": "The blank only adds HfO₂ to HfO₂, which should shift nothing, yet its vacuum step lies 0.26 ± 0.05 V from that of the stack with no layer, for an unknown cause. So the zero of these shifts is unsure by about that much, and those from the blank were mostly more negative than the measured ones. This layer's mean shift is negative from the blank and positive from the stack with no layer, so the calculation doesn't show which way it moves a threshold.", "threshold_shift_of_all_cells_V": {"mean": -0.222, "standard_error": 0.061, "cells": 125, "mean_from_the_stack_with_no_layer": 0.061}, "r2SCAN": {"vacuum_step_hafnia_less_silica_eV": -1.334, "slab_gap_eV": 2.192, "highest_filled_state_shares": {"O": 0.96, "Si": 0.0, "Hf": 0.04, "V": 0.0, "Ti": 0.0}, "lowest_empty_state_shares": {"O": 0.28, "Si": 0.0, "Hf": 0.04, "V": 0.68, "Ti": 0.0}, "threshold_shift_V": -0.089, "largest_force_left_eV_per_angstrom": 0.089, "dopants": {"Ti": {"effective_coordination_number": 4.21, "oxygen_bond_angstrom": 1.857, "share_of_its_oxygens_on_Si": 0.5, "share_of_its_oxygens_on_Hf": 0.5}, "V": {"effective_coordination_number": 3.8, "oxygen_bond_angstrom": 1.704, "share_of_its_oxygens_on_Si": 0.13, "share_of_its_oxygens_on_Hf": 0.83}}, "Si_O_Si_bridges": 44, "oxygens_on_one_Si": 8, "O_O_bonds": 0}, "structure_from_the_learned_potentials": {"cell_angstrom": [10.5, 10.5, 30.0], "elements": "O O Si O O O O O O Si Si O Si Si Si O O O Si O O O Si O O O Si Si O O Si O O O Si O Si O O Si O O O O O Si O Si O Si Si O O Si Si Si O O O O O Si O O O O Si Si O O O O Hf Hf O Hf O O Hf O Hf O O Hf Hf O Hf O Hf O O O O O O Hf O O O O O Hf O Hf O O Hf Hf O O Hf O O O O O O O O O Hf O O O O Hf O O Hf Hf Hf O O Hf O Hf Hf O O O O O Hf O O O V O Ti V O O O O O O O V Ti O O V V O O O O O V O O", "tags": "100001000111110101000100000111101001000111011101100111001001000100101010111212121111222121222211111122111121212122212122121122121111222222221122111111111111111111111111111", "positions_angstrom": [[5.019, 4.584, 10.205], [2.27, 1.735, 8.489], [4.449, 5.534, 6.291], [8.019, 7.15, 5.299], [8.524, 3.012, 6.523], [0.2, 4.632, 10.648], [5.318, 6.712, 5.551], [0.569, 9.319, 8.739], [6.514, 10.289, 7.789], [3.027, 0.816, 9.628], [2.615, 7.131, 11.916], [5.982, 9.019, 9.982], [9.236, 0.762, 11.46], [1.294, 10.062, 11.822], [6.81, 8.898, 8.607], [7.683, 3.929, 14.035], [5.598, 1.404, 5.926], [8.356, 8.95, 9.204], [6.651, 0.181, 6.191], [6.735, 7.722, 7.497], [9.37, 0.597, 7.942], [5.598, 10.427, 12.17], [8.494, 4.187, 7.636], [1.124, 5.967, 8.414], [9.398, 8.479, 6.99], [2.342, 7.92, 7.268], [1.857, 1.486, 6.901], [9.563, 3.512, 10.334], [3.774, 1.507, 13.151], [4.223, 6.852, 11.846], [7.106, 3.806, 12.491], [7.057, 4.287, 8.336], [0.53, 5.411, 15.244], [2.818, 5.676, 6.197], [5.484, 4.293, 8.681], [1.291, 0.408, 13.218], [4.62, 2.615, 6.424], [8.17, 0.663, 5.754], [8.886, 5.684, 7.22], [6.742, 9.731, 11.264], [2.099, 8.657, 12.029], [3.593, 4.467, 12.422], [1.88, 10.378, 6.669], [7.674, 8.619, 11.971], [9.962, 1.988, 10.684], [0.692, 6.02, 9.947], [4.791, 5.529, 7.887], [2.713, 4.876, 13.744], [4.32, 1.434, 10.437], [1.972, 9.331, 7.903], [1.638, 6.504, 6.948], [8.235, 3.758, 11.29], [10.247, 9.966, 11.316], [4.774, 5.293, 11.655], [9.27, 1.555, 6.619], [6.573, 7.714, 5.877], [2.102, 6.438, 10.588], [0.367, 1.914, 6.342], [4.869, 4.063, 5.692], [6.073, 2.545, 12.251], [4.868, 2.918, 8.025], [9.285, 6.987, 6.337], [3.149, 9.836, 8.895], [6.188, 5.154, 12.41], [9.59, 3.572, 8.664], [6.321, 9.27, 5.404], [4.932, 1.408, 11.989], [9.541, 9.507, 8.246], [2.014, 0.563, 10.83], [3.066, 2.214, 6.104], [0.797, 0.875, 15.487], [0.346, 6.641, 5.946], [0.498, 4.828, 17.098], [7.987, 3.935, 20.718], [10.067, 0.105, 20.969], [3.068, 0.615, 23.164], [7.878, 0.368, 18.703], [8.318, 9.706, 22.685], [4.821, 1.264, 20.391], [6.566, 7.301, 24.698], [1.436, 10.053, 20.287], [4.003, 7.547, 17.978], [9.888, 6.013, 21.007], [1.476, 1.09, 17.359], [10.067, 5.862, 23.175], [3.064, 4.488, 24.649], [8.321, 3.198, 24.272], [6.609, 0.516, 21.103], [4.819, 8.449, 24.269], [3.618, 5.505, 14.902], [1.319, 6.978, 22.883], [4.816, 1.733, 22.878], [4.818, 6.98, 22.88], [3.065, 9.738, 24.632], [3.211, 1.328, 15.993], [1.291, 3.225, 20.572], [2.008, 3.429, 14.102], [0.378, 8.062, 16.06], [4.342, 5.215, 18.781], [2.272, 5.827, 17.277], [10.066, 7.3, 24.698], [3.068, 5.861, 23.175], [3.092, 0.379, 21.055], [7.31, 10.395, 16.916], [8.482, 6.502, 14.986], [1.333, 1.534, 19.422], [6.567, 5.865, 23.172], [10.296, 6.913, 14.168], [10.071, 2.048, 24.692], [6.3, 5.555, 16.208], [8.318, 8.452, 24.27], [8.349, 8.086, 19.96], [8.323, 4.457, 22.692], [1.322, 1.732, 22.873], [1.313, 9.704, 22.685], [3.497, 2.946, 20.655], [6.57, 9.744, 24.641], [1.78, 8.156, 19.876], [4.823, 9.705, 22.686], [10.072, 4.49, 24.649], [2.518, 6.404, 19.267], [3.068, 2.045, 24.698], [6.586, 5.473, 21.099], [2.791, 10.116, 18.129], [4.813, 4.454, 22.693], [4.817, 3.197, 24.273], [10.113, 8.888, 13.846], [6.568, 4.491, 24.643], [4.812, 4.536, 20.579], [4.304, 5.65, 16.756], [8.231, 10.039, 20.462], [3.209, 5.782, 21.048], [8.316, 6.981, 22.881], [10.07, 0.613, 23.165], [6.568, 2.051, 24.694], [1.318, 8.448, 24.27], [6.568, 0.615, 23.166], [3.07, 7.298, 24.701], [10.067, 9.742, 24.64], [8.319, 1.732, 22.878], [6.241, 1.56, 16.204], [1.239, 4.746, 19.346], [1.32, 3.197, 24.271], [1.318, 4.453, 22.69], [5.412, 9.58, 16.839], [8.873, 4.469, 16.619], [4.298, 9.251, 18.104], [7.591, 6.403, 10.399], [2.33, 1.643, 14.245], [8.639, 7.293, 11.181], [8.247, 5.231, 19.137], [10.126, 7.205, 10.163], [4.643, 1.649, 18.411], [0.216, 9.929, 18.142], [9.8, 3.118, 20.709], [1.079, 2.997, 17.144], [4.483, 3.624, 16.588], [9.127, 6.576, 19.66], [9.957, 0.101, 14.334], [9.108, 1.08, 13.038], [1.864, 6.284, 13.175], [7.781, 5.051, 15.472], [4.711, 2.004, 16.755], [7.771, 0.448, 10.838], [6.237, 2.971, 20.381], [9.302, 6.402, 12.507], [8.674, 0.213, 15.597], [8.438, 8.582, 17.141], [10.084, 8.454, 17.428], [5.031, 9.711, 19.52], [10.297, 6.823, 18.312]]}, "structure_after_r2SCAN": {"cell_angstrom": [10.5, 10.5, 30.0], "elements": "O O Si O O O O O O Si Si O Si Si Si O O O Si O O O Si O O O Si Si O O Si O O O Si O Si O O Si O O O O O Si O Si O Si Si O O Si Si Si O O O O O Si O O O O Si Si O O O O Hf Hf O Hf O O Hf O Hf O O Hf Hf O Hf O Hf O O O O O O Hf O O O O O Hf O Hf O O Hf Hf O O Hf O O O O O O O O O Hf O O O O Hf O O Hf Hf Hf O O Hf O Hf Hf O O O O O Hf O O O V O Ti V O O O O O O O V Ti O O V V O O O O O V O O", "tags": "100001000111110101000100000111101001000111011101100111001001000100101010111212121111222121222211111122111121212122212122121122121111222222221122111111111111111111111111111", "positions_angstrom": [[5.045, 4.546, 10.213], [2.27, 1.735, 8.489], [4.449, 5.534, 6.291], [8.019, 7.15, 5.299], [8.524, 3.012, 6.523], [0.237, 4.562, 10.64], [5.318, 6.712, 5.551], [0.569, 9.319, 8.739], [6.514, 10.289, 7.789], [3.025, 0.804, 9.629], [2.665, 7.018, 11.932], [6.014, 8.977, 9.999], [9.306, 0.694, 11.501], [1.352, 9.957, 11.808], [6.81, 8.898, 8.607], [7.743, 3.735, 13.991], [5.598, 1.404, 5.926], [8.359, 8.948, 9.193], [6.651, 0.181, 6.191], [6.735, 7.722, 7.497], [9.37, 0.597, 7.942], [5.654, 10.344, 12.174], [8.494, 4.187, 7.636], [1.124, 5.967, 8.414], [9.398, 8.479, 6.99], [2.342, 7.92, 7.268], [1.857, 1.486, 6.901], [9.591, 3.451, 10.325], [3.84, 1.376, 13.15], [4.27, 6.749, 11.885], [7.139, 3.7, 12.461], [7.057, 4.287, 8.336], [0.668, 5.088, 15.186], [2.818, 5.676, 6.197], [5.484, 4.293, 8.681], [1.37, 0.244, 13.235], [4.62, 2.615, 6.424], [8.17, 0.663, 5.754], [8.886, 5.684, 7.22], [6.81, 9.655, 11.279], [2.161, 8.552, 11.994], [3.634, 4.341, 12.434], [1.88, 10.378, 6.669], [7.719, 8.53, 11.997], [9.996, 1.933, 10.702], [0.73, 5.958, 9.959], [4.791, 5.529, 7.887], [2.739, 4.698, 13.768], [4.342, 1.376, 10.434], [1.972, 9.331, 7.903], [1.638, 6.504, 6.948], [8.253, 3.691, 11.26], [10.298, 9.886, 11.332], [4.808, 5.194, 11.687], [9.27, 1.555, 6.619], [6.573, 7.714, 5.877], [2.154, 6.314, 10.608], [0.367, 1.914, 6.342], [4.869, 4.063, 5.692], [6.102, 2.454, 12.21], [4.868, 2.918, 8.025], [9.285, 6.987, 6.337], [3.149, 9.836, 8.895], [6.225, 5.049, 12.437], [9.59, 3.572, 8.664], [6.321, 9.27, 5.404], [4.975, 1.311, 11.967], [9.541, 9.507, 8.246], [2.034, 0.518, 10.845], [3.066, 2.214, 6.104], [0.84, 0.505, 15.538], [0.346, 6.641, 5.946], [0.584, 4.39, 17.021], [7.941, 3.317, 20.702], [10.004, -0.516, 20.983], [3.008, -0.069, 23.175], [7.912, -0.162, 18.743], [8.257, 9.022, 22.696], [4.772, 0.677, 20.402], [6.506, 6.618, 24.709], [1.37, 9.505, 20.265], [4.092, 7.067, 17.962], [9.851, 5.463, 21.0], [1.583, 0.666, 17.359], [10.007, 5.178, 23.186], [3.003, 3.804, 24.66], [8.261, 2.514, 24.282], [6.556, -0.102, 21.12], [4.759, 7.765, 24.28], [3.682, 5.248, 14.938], [1.259, 6.294, 22.894], [4.756, 1.049, 22.889], [4.758, 6.297, 22.891], [3.005, 9.055, 24.643], [3.31, 0.971, 15.941], [1.273, 2.722, 20.566], [2.066, 3.215, 14.077], [0.494, 7.66, 16.098], [4.366, 4.748, 18.825], [2.343, 5.355, 17.299], [10.006, 6.617, 24.709], [3.008, 5.178, 23.186], [3.047, -0.239, 21.045], [7.393, 9.95, 16.922], [8.6, 6.206, 15.07], [1.326, 1.015, 19.413], [6.507, 5.181, 23.183], [10.392, 6.657, 14.211], [10.011, 1.364, 24.702], [6.408, 5.2, 16.254], [8.258, 7.768, 24.281], [8.31, 7.49, 19.896], [8.262, 3.773, 22.703], [1.262, 1.048, 22.884], [1.253, 9.02, 22.696], [3.449, 2.354, 20.662], [6.51, 9.06, 24.652], [1.78, 7.625, 19.826], [4.763, 9.021, 22.697], [10.012, 3.806, 24.66], [2.539, 5.855, 19.288], [3.008, 1.361, 24.709], [6.549, 4.835, 21.111], [2.867, 9.612, 17.951], [4.753, 3.77, 22.703], [4.757, 2.514, 24.284], [10.253, 8.636, 13.864], [6.508, 3.807, 24.654], [4.769, 3.933, 20.582], [4.392, 5.259, 16.786], [8.168, 9.425, 20.473], [3.131, 5.125, 21.069], [8.256, 6.297, 22.892], [10.009, -0.071, 23.176], [6.507, 1.367, 24.705], [1.258, 7.764, 24.28], [6.507, -0.068, 23.177], [3.01, 6.614, 24.712], [10.007, 9.058, 24.651], [8.259, 1.048, 22.889], [6.323, 1.154, 16.327], [1.214, 4.238, 19.325], [1.26, 2.513, 24.282], [1.258, 3.769, 22.701], [5.523, 9.094, 16.786], [8.986, 4.05, 16.561], [4.366, 8.767, 18.014], [7.652, 6.322, 10.43], [2.412, 1.44, 14.249], [8.689, 7.175, 11.266], [8.219, 4.627, 19.133], [10.18, 7.149, 10.252], [4.548, 1.2, 18.414], [0.29, 9.43, 18.204], [9.787, 2.567, 20.704], [1.258, 2.591, 17.104], [4.604, 3.244, 16.601], [9.104, 5.978, 19.625], [10.018, -0.151, 14.351], [9.217, 0.954, 13.09], [1.938, 6.153, 13.202], [7.878, 4.742, 15.484], [4.769, 1.61, 16.785], [7.835, 0.382, 10.89], [6.192, 2.358, 20.362], [9.316, 6.224, 12.562], [8.711, -0.131, 15.59], [8.548, 8.164, 17.109], [10.166, 7.966, 17.475], [5.035, 9.236, 19.468], [10.274, 6.273, 18.272]]}, "run_times": ["melt and quench of 2 cells with the learned potential PET-MAD, 64 runs (171 atoms): 2,806 to 5,474 s each on 4 vCPUs (AMD EPYC, Intel Xeon).", "r²SCAN relaxation, 127 runs (171 atoms): 115 to 875 s each on 16 vCPUs (AMD EPYC, Intel Xeon).", "HSE06 single point, 4 runs (171 atoms): 516 to 1,240 s each on 16 vCPUs (AMD EPYC, Intel Xeon)."]}